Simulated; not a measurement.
{"formula": "Pd5ZnAl6", "space_group": "P2/m", "property": "relaxed structure and formation energy", "method": {"name": "r²SCAN", "program": "dft", "known_error": "On alloys and other crystals with few anions or none in our tests, it missed measured formation enthalpies by 0.05 eV per atom and volumes by 1.5% on average. Its competing phases and elements may have used any of our builds. Put on one zero, their energies agreed within 0.13 meV per atom in nine of ten, but about one magnetic run in fifty ended in another state."}, "notes": ["A learned potential took the relaxation's first steps, and DFT finished it. No distortion of lower symmetry was looked for, except any that an order of spins or orbitals brings, so the crystal may be unstable against one.", "The hull is built from a list of measured and predicted phases of these elements, in the same method. Most of those were relaxed by a learned potential and then loosely by DFT, which in a few left the potential's cell as it was.", "In our tests the cohesive energies of 22 transition metals missed by 0.4 eV per atom on average, and a compound carries its elements' errors in proportion.", "The states at the Fermi level are averaged over about 0.1 eV.", "A label such as Pd1 counts that element's sites, in the structure's order.", "The formation energy is relative to fcc Pd (ferromagnetic in r²SCAN, unlike the real metal; the moments lower that metal by about 10 meV per Pd atom), hcp Zn and fcc Al.", "Our list of phases has no other structure of this formula, so none was compared."], "structure": {"cell": {"a": 4.3, "b": 6.16, "c": 6.8, "beta": 108.13}, "sites": [["Pd", "1a", 0, 0, 0], ["Pd", "2m", 0.335, 0, 0.6697], ["Pd", "2n", 0.3348, 0.5, 0.672], ["Zn", "1b", 0, 0.5, 0], ["Al", "2j", 0.5, 0.245, 0], ["Al", "4o", 0.1696, 0.248, 0.3385]], "relaxed_in": "r²SCAN", "before_relaxation": {"source": "a calculated one from the Alexandria database", "space_group": "P2/m", "cell": {"a": 4.384, "b": 6.086, "c": 6.892, "beta": 107.32}, "sites": [["Pd", "1a", 0, 0, 0], ["Pd", "2m", 0.3399, 0, 0.6741], ["Pd", "2n", 0.3291, 0.5, 0.6708], ["Zn", "1b", 0, 0.5, 0], ["Al", "2j", 0.5, 0.2461, 0], ["Al", "4o", 0.1716, 0.2469, 0.3405]]}}, "values": {"formation_energy_eV_per_atom": -0.745, "energy_above_hull_meV_per_atom": 55, "cohesive_energy_eV_per_atom": 4.37, "band_gap_eV": 0.0, "states_at_fermi_level_per_eV_per_atom": 0.25, "unenhanced_sommerfeld_coefficient_mJ_per_K2_per_mol_of_atoms": 0.59, "density_g_per_cm3": 7.37, "volume_Å3_per_atom": 14.26, "magnetic_order": "none", "dimensions_of_bonding": 3, "is_polar": false, "nearest_neighbours_Å": {"Pd–Al": 2.61, "Zn–Al": 2.66}, "neighbours": {"Pd1": "8 Al (4 at 2.63 and 4 at 2.67 Å), 4 Pd (2 at 3.02 and 2 at 3.04 Å) and 2 Zn at 3.08 Å", "Pd2": "8 Al (2 at 2.61, 2 at 2.63 and 4 at 2.64 Å) and 6 Pd at 3.02 to 3.08 Å", "Pd3": "8 Al (2 at 2.64, 2 at 2.65 and 4 at 2.66 Å), 2 Zn at 3.01 and 3.03 Å and 4 Pd (2 at 3.08 and 2 at 3.09 Å)", "Zn": "8 Al (4 at 2.66 and 4 at 2.68 Å) and 6 Pd (2 at 3.01, 2 at 3.03 and 2 at 3.08 Å)", "Al1": "6 Pd (2 at 2.61, 2 at 2.63 and 2 at 2.64 Å), 2 Zn at 2.66 Å and 6 Al at 3.02 to 3.14 Å", "Al2": "7 Pd at 2.63 to 2.67 Å, 1 Zn at 2.68 Å and 6 Al at 2.99 to 3.10 Å"}, "lowest_mixture_of_other_formulas": [{"formula": "Pd2Al3", "space_group": "P-3m1", "share_of_atoms": 0.492, "formation_energy_eV_per_atom": -0.804, "structure_is_from": "the Materials Project"}, {"formula": "PdAl", "space_group": "P2_13", "share_of_atoms": 0.409, "formation_energy_eV_per_atom": -0.926, "structure_is_from": "the Materials Project"}, {"formula": "Pd2Zn11", "space_group": "I-43m", "share_of_atoms": 0.099, "formation_energy_eV_per_atom": -0.261, "structure_is_by_analogy": true}], "energy_above_that_mixture_meV_per_atom": 55}, "notes_on_the_results": {"notes": ["The crystal's structure is within 0.1 Å of space group Cmmm.", "No lower state came from starting with parallel spins."]}, "run_times": {"relaxation_and_ground_state": ["The learned potential PET-MAD, first guess at the structure, which DFT may not use (12 atoms): 10 s on 4 vCPUs (Intel Xeon).", "r²SCAN single point, 2 runs (12 atoms): 11 s (60 k-points, spin-polarised) and 15 s (200 k-points, light settings) on 4 vCPUs (AMD EPYC).", "r²SCAN single point, 2 runs (12 atoms, 200 k-points, spin-polarised, light settings): 8 to 9 s each on 16 vCPUs (AMD EPYC).", "r²SCAN relaxation, 2 runs (12 atoms): 15 s (216 k-points, 8 steps) and 17 s (540 k-points, 4 steps) on 16 vCPUs (AMD EPYC).", "r²SCAN single point with band energies (12 atoms, 270 k-points, bands at 378 k-points): 13 s on 16 vCPUs (AMD EPYC).", "Together these used 19 vCPU-minutes."]}}